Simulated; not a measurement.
{"material": "amorphous Hf₀.₇Si₀.₃O₂ on monolayer MoTe₂", "family": "amorphous insulators on monolayer channels", "design": {"channel": "MoTe2", "host": "Hf", "guest": "Si", "share": 0.3, "nitrogen": 0}, "what": "one cell of amorphous Hf₀.₇Si₀.₃O₂", "formula": "Hf24O68Si10", "method": "Quenched from the melt with the learned potential PET-MAD, which also gave the vibrations, and relaxed with its cell in r²SCAN (our DFT code). The gap with vibrations is from one snapshot, so its difference from the gap at rest is noisy. A gap is at Γ. It passes over one filled level for every 20 anions, and up to as many empty ones that are spread over fewer than ten atoms. The optical permittivity is from r²SCAN in VASP.", "check_against_measurements": {"summary": "This method failed its check, against 20 barriers for holes by photoemission on MoS₂ and WS₂ of one or more layers. A change of insulator was 1.31 eV off (root mean square), where 0.5 was allowed and predicting no change gives 1.28. The values were 1.0 eV off, and the worst, one each of TiO₂ and ZnO, 2.5 eV. Three changes of channel on silica were 0.95 eV off, against 0.57. Six conduction edges by internal photoemission were from 0.4 eV too low to 1.4 eV too high. These figures are from before hydrogen was tethered to the anions in the melt. The channel's gap, which the barrier for electrons subtracts, is unchecked, as are the density, the permittivity and the bonds.", "properties": {}}, "caveats": ["By our own rule, a cell is partly crystallised if its cations' strongest Bragg peak is over half a perfect crystal's. Glassy ones have 0.15 to 0.4 of it, and some lie between.", "The hybrid's gaps of these glasses can miss those of real films by about 2 eV either way. Silica's is 9.9 eV against a measured 8.9 (Afanas'ev and Stesmans, 2000)."], "quench_ps": 14.1, "partly_crystallised": false, "density_g_cm3": 6.604, "optical_permittivity_zz": 3.335, "gap_ev": {"r2scan": 4.815, "hse06": 5.92, "dielectric_dependent_pbe0": 7.165, "dielectric_dependent_pbe0_with_vibrations": 7.332}, "cations": {"Hf": {"anions_around": 6.292, "median_bond_angstrom": 2.111}, "Si": {"anions_around": 4.1, "median_bond_angstrom": 1.637}}, "largest_force_left_ev_angstrom": 0.042, "structure_from_learned_potential": {"lattice_angstrom": [[11.352, 0.0, 0.0], [0.0, 11.352, 0.0], [0.0, 0.0, 11.352]], "sites_fractional": [["O", 0.9806, 0.854, 0.0654], ["O", 0.5821, 0.674, 0.306], ["O", 0.6904, 0.0861, 0.0151], ["O", 0.7162, 0.6487, 0.7675], ["Hf", 0.9339, 0.2905, 0.5798], ["Si", 0.7814, 0.4754, 0.4977], ["O", 0.2414, 0.0527, 0.2573], ["Hf", 0.3232, 0.414, 0.1834], ["O", 0.6304, 0.0374, 0.2546], ["O", 0.3781, 0.6668, 0.5049], ["Hf", 0.8986, 0.8788, 0.2229], ["O", 0.521, 0.08, 0.827], ["Si", 0.2279, 0.1697, 0.182], ["O", 0.3258, 0.4524, 0.6361], ["O", 0.1352, 0.1574, 0.0756], ["Hf", 0.2273, 0.6326, 0.3989], ["Hf", 0.7823, 0.356, 0.1854], ["Hf", 0.2494, 0.8941, 0.8578], ["O", 0.8401, 0.2636, 0.0503], ["Hf", 0.5622, 0.9782, 0.956], ["O", 0.6969, 0.9147, 0.4115], ["Si", 0.072, 0.357, 0.3263], ["O", 0.4735, 0.8974, 0.4319], ["Hf", 0.0162, 0.5759, 0.1928], ["O", 0.9218, 0.7059, 0.2521], ["O", 0.9035, 0.0891, 0.8993], ["O", 0.451, 0.0039, 0.6232], ["O", 0.0535, 0.9149, 0.3137], ["O", 0.4009, 0.8645, 0.9495], ["O", 0.1853, 0.5366, 0.7932], ["O", 0.1187, 0.4902, 0.3542], ["O", 0.0301, 0.2756, 0.4342], ["O", 0.8988, 0.0493, 0.1174], ["Hf", 0.5674, 0.8596, 0.2832], ["O", 0.7423, 0.9932, 0.6799], ["O", 0.5283, 0.4178, 0.8394], ["O", 0.3814, 0.4547, 0.0214], ["O", 0.7332, 0.8251, 0.1989], ["O", 0.5131, 0.5813, 0.6578], ["O", 0.2947, 0.049, 0.7867], ["Si", 0.4827, 0.5137, 0.9334], ["Hf", 0.6957, 0.6618, 0.1186], ["Hf", 0.2254, 0.5791, 0.9686], ["Hf", 0.3247, 0.894, 0.5346], ["O", 0.9753, 0.8967, 0.5933], ["O", 0.0398, 0.6091, 0.0207], ["O", 0.1864, 0.2896, 0.2649], ["Si", 0.7436, 0.7584, 0.8569], ["O", 0.3697, 0.5224, 0.3234], ["Hf", 0.9046, 0.9863, 0.7297], ["Si", 0.4127, 0.7925, 0.0755], ["O", 0.0673, 0.9344, 0.8487], ["O", 0.9533, 0.1203, 0.6071], ["O", 0.1809, 0.4779, 0.1184], ["O", 0.3905, 0.602, 0.8592], ["O", 0.4941, 0.2317, 0.3359], ["O", 0.7981, 0.704, 0.9785], ["O", 0.9662, 0.3915, 0.237], ["Hf", 0.5077, 0.5767, 0.4317], ["Hf", 0.5345, 0.1745, 0.1748], ["O", 0.5805, 0.5764, 0.0139], ["O", 0.8588, 0.8363, 0.8198], ["O", 0.1964, 0.0087, 0.5206], ["Hf", 0.995, 0.7466, 0.9135], ["O", 0.5322, 0.4102, 0.5025], ["O", 0.0164, 0.3652, 0.7031], ["O", 0.6153, 0.326, 0.1403], ["O", 0.163, 0.6218, 0.569], ["Hf", 0.4733, 0.3877, 0.6747], ["Si", 0.8255, 0.1272, 0.0178], ["O", 0.6693, 0.116, 0.4841], ["O", 0.1732, 0.7358, 0.8928], ["O", 0.3865, 0.8508, 0.2071], ["O", 0.3, 0.8091, 0.6957], ["O", 0.7584, 0.3459, 0.5679], ["O", 0.8039, 0.5268, 0.1479], ["Si", 0.4178, 0.0941, 0.732], ["O", 0.3298, 0.6794, 0.0723], ["O", 0.7524, 0.2117, 0.3091], ["Hf", 0.2075, 0.8758, 0.2289], ["O", 0.2446, 0.8112, 0.3997], ["Si", 0.7328, 0.0599, 0.3598], ["O", 0.3525, 0.2387, 0.1453], ["O", 0.6973, 0.5859, 0.5375], ["O", 0.5551, 0.7962, 0.0943], ["O", 0.4267, 0.2231, 0.6754], ["O", 0.4673, 0.0449, 0.0835], ["Hf", 0.6299, 0.28, 0.4257], ["Hf", 0.6167, 0.9503, 0.5661], ["Si", 0.6357, 0.654, 0.6528], ["Hf", 0.0477, 0.5362, 0.6775], ["O", 0.9187, 0.4921, 0.5279], ["Hf", 0.3187, 0.6202, 0.6887], ["O", 0.873, 0.0244, 0.357], ["O", 0.6061, 0.7824, 0.609], ["O", 0.1972, 0.9244, 0.0481], ["O", 0.6334, 0.8411, 0.8699], ["O", 0.9628, 0.6377, 0.7783], ["Hf", 0.0285, 0.0032, 0.4749], ["O", 0.1546, 0.6898, 0.2426], ["Hf", 0.0463, 0.018, 0.0112], ["O", 0.7292, 0.4371, 0.3686]]}, "structure_after_r2scan": {"lattice_angstrom": [[11.369, -0.054, -0.121], [-0.054, 11.36, 0.053], [-0.121, 0.053, 11.006]], "sites_fractional": [["O", 0.0332, 0.8584, 0.0796], ["O", 0.6137, 0.6719, 0.3114], ["O", 0.709, 0.102, 0.9471], ["O", 0.7211, 0.6545, 0.7924], ["Hf", 0.9247, 0.2811, 0.5864], ["Si", 0.7801, 0.4736, 0.5139], ["O", 0.2051, 0.0474, 0.2304], ["Hf", 0.3222, 0.4041, 0.2339], ["O", 0.6033, 0.0551, 0.2535], ["O", 0.3538, 0.668, 0.5355], ["Hf", 0.8908, 0.887, 0.2052], ["O", 0.5334, 0.0448, 0.7388], ["Si", 0.2135, 0.1707, 0.1587], ["O", 0.3198, 0.4621, 0.6659], ["O", 0.1276, 0.1742, 0.042], ["Hf", 0.2118, 0.6061, 0.4252], ["Hf", 0.7869, 0.3427, 0.1873], ["Hf", 0.2619, 0.9097, 0.8387], ["O", 0.86, 0.2572, 0.0534], ["Hf", 0.5748, 0.9985, 0.9081], ["O", 0.6773, 0.9288, 0.4135], ["Si", 0.0822, 0.342, 0.3416], ["O", 0.4749, 0.8121, 0.4218], ["Hf", 0.9804, 0.5726, 0.1907], ["O", 0.8762, 0.71, 0.229], ["O", 0.9283, 0.1061, 0.8723], ["O", 0.4315, 0.0081, 0.5484], ["O", 0.042, 0.8982, 0.3085], ["O", 0.4173, 0.8717, 0.9354], ["O", 0.1829, 0.5163, 0.8373], ["O", 0.1866, 0.4284, 0.3947], ["O", 0.0268, 0.2564, 0.4421], ["O", 0.896, 0.0324, 0.0815], ["Hf", 0.5624, 0.8632, 0.2732], ["O", 0.7475, 0.9875, 0.6888], ["O", 0.5068, 0.4098, 0.8634], ["O", 0.3932, 0.4708, 0.0728], ["O", 0.7171, 0.8544, 0.1804], ["O", 0.5159, 0.5892, 0.6827], ["O", 0.3054, 0.0614, 0.7495], ["Si", 0.4882, 0.5102, 0.9648], ["Hf", 0.7024, 0.6652, 0.1429], ["Hf", 0.2366, 0.5784, 0.0036], ["Hf", 0.3232, 0.8606, 0.5101], ["O", 0.9673, 0.8866, 0.5782], ["O", 0.06, 0.626, 0.0368], ["O", 0.1733, 0.2688, 0.258], ["Si", 0.7598, 0.7614, 0.8812], ["O", 0.3758, 0.5483, 0.3357], ["Hf", 0.9149, 0.9785, 0.7196], ["Si", 0.4066, 0.8153, 0.0726], ["O", 0.0763, 0.9323, 0.8277], ["O", 0.9499, 0.1097, 0.5979], ["O", 0.1879, 0.4841, 0.1522], ["O", 0.3943, 0.6074, 0.8978], ["O", 0.4805, 0.2949, 0.3137], ["O", 0.8223, 0.71, 0.0022], ["O", 0.9747, 0.3971, 0.2605], ["Hf", 0.5039, 0.618, 0.442], ["Hf", 0.5188, 0.1883, 0.1576], ["O", 0.605, 0.5648, 0.0242], ["O", 0.8728, 0.8355, 0.8298], ["O", 0.1903, 0.975, 0.5019], ["Hf", 0.0178, 0.7447, 0.9071], ["O", 0.5298, 0.439, 0.5097], ["O", 0.015, 0.3387, 0.7183], ["O", 0.6304, 0.3099, 0.1157], ["O", 0.1511, 0.6127, 0.6012], ["Hf", 0.4702, 0.4015, 0.6847], ["Si", 0.8399, 0.1335, 0.9868], ["O", 0.6524, 0.1247, 0.4883], ["O", 0.1933, 0.734, 0.8625], ["O", 0.3926, 0.9049, 0.1897], ["O", 0.3198, 0.8172, 0.6908], ["O", 0.7483, 0.3446, 0.5848], ["O", 0.8063, 0.513, 0.1525], ["Si", 0.415, 0.0959, 0.6666], ["O", 0.287, 0.7345, 0.0939], ["O", 0.7418, 0.2184, 0.3205], ["Hf", 0.1953, 0.8742, 0.2041], ["O", 0.244, 0.7816, 0.3592], ["Si", 0.7163, 0.0701, 0.3598], ["O", 0.3411, 0.2343, 0.1382], ["O", 0.7086, 0.5885, 0.5607], ["O", 0.5297, 0.7593, 0.1143], ["O", 0.4457, 0.2311, 0.6321], ["O", 0.4835, 0.0855, 0.0212], ["Hf", 0.6124, 0.2975, 0.4369], ["Hf", 0.6154, 0.9557, 0.5806], ["Si", 0.6415, 0.6565, 0.6725], ["Hf", 0.0532, 0.5104, 0.7104], ["O", 0.9208, 0.4761, 0.5421], ["Hf", 0.3073, 0.6316, 0.7241], ["O", 0.8549, 0.0243, 0.3386], ["O", 0.6114, 0.7847, 0.6215], ["O", 0.2202, 0.9536, 0.0124], ["O", 0.6529, 0.8448, 0.9069], ["O", 0.963, 0.6207, 0.7969], ["Hf", 0.0246, 0.9967, 0.4609], ["O", 0.0707, 0.6291, 0.3274], ["Hf", 0.0575, 0.023, 0.989], ["O", 0.7302, 0.4357, 0.3787]]}, "run_times": ["r²SCAN and HSE06 on the channel in our DFT code, 2 runs (3 to 12 atoms): 17 to 235 s each on 16 vCPUs (AMD EPYC, Intel Xeon).", "melt, quench and vibrations of the glass with PET-MAD, 6 runs (102 atoms): 1,969 to 2,621 s each on 4 vCPUs (AMD EPYC).", "r²SCAN relaxation of the glass in our DFT code, 6 runs (102 atoms): 174 to 953 s each on 16 vCPUs (AMD EPYC, Intel Xeon).", "levels of the glass in our DFT code, once with HSE06 and twice with dielectric-dependent PBE0, 6 runs (102 atoms): 341 to 704 s each on 16 vCPUs (AMD EPYC, Intel Xeon).", "melt and quench of the film with PET-MAD, 16 runs (153 atoms): 991 to 2,753 s each on 4 vCPUs (AMD EPYC, Intel Xeon).", "relaxation of the sheet on the film with PET-MAD and D3, 16 runs (189 atoms): 344 to 737 s each on 4 vCPUs (AMD EPYC, Intel Xeon).", "r²SCAN+rVV10 relaxation of the stack in our DFT code, 16 runs (189 atoms): 135 to 258 s each on 16 vCPUs (AMD EPYC, Intel Xeon)."]}